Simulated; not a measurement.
{"formula": "CsKReF6", "space_group": "P-31c", "property": "magnetic ground state among collinear orders", "method": {"name": "r²SCAN", "program": "dft", "known_error": "On insulators without a U in our tests, it told rightly whether a magnet has a net moment or is an antiferromagnet in 124 of 135, missed measured ordered moments by 0.4 μB on average, and gave an order to 9 of 22 that really have none. Its competing phases and elements may have used any of our builds. Put on one zero, their energies agreed within 0.13 meV per atom in nine of ten, but about one magnetic run in fifty ended in another state."}, "notes": ["The moments are spins alone, and a site's is that within a sphere whose radius is about 0.4 of its atom's shortest bond. That holds only a third to three quarters of a 4d or 5d ion's spin.", "The values with spin–orbit coupling rest on a further run, with no atom moved and the spins started along c. All the others leave it out.", "With spin–orbit coupling a gap in r²SCAN is usually too narrow, so it needn't be nearer the real one than the gap without.", "The magnetic orders were compared without spin–orbit coupling, which is strong on Re, and can change which is lowest."], "caution": "Some of these results are doubtful; see the notes after them.", "structure": {"cell": {"a": 6.388, "c": 11.46}, "sites": [["Cs", "2b", 0, 0, 0], ["K", "2c", "1/3", "2/3", 0.25], ["Re", "2d", "2/3", "1/3", 0.25], ["F", "12i", 0.077, 0.4145, 0.6536]], "relaxed_in": "r²SCAN", "starting_structure": "a calculated one from the Alexandria database"}, "values": {"magnetic_order": "ferromagnetic", "kind_of_order_is_decided_in_this_method": false, "net_moment_μB_per_formula_unit": 3.0, "magnetisation_T": 0.17, "site_moments_μB": {"Re": 1.49, "F": 0.07}, "with_spin_orbit": {"sizes_of_spin_moments_μB": {"Re": 1.46}, "net_spin_moment_μB_per_formula_unit": 2.94}, "without_it_on_the_same_k_points": {"sizes_of_spin_moments_μB": {"Re": 1.49}, "net_spin_moment_μB_per_formula_unit": 3.0}}, "ground_state": {"method": "r²SCAN", "program": "dft", "energy_above_hull_meV_per_atom": 43}, "notes_on_the_results": {"notes": ["The lowest orders that were compared lie within 1 meV per magnetic atom of each other, so in this method the crystal would order only below about 10 K, if at all, unless other pairs of spins couple more strongly.", "The magnetic order is undecided, since the lowest states are too close to rank with confidence. One of them has opposed spins and no net moment, and the values are for another.", "This is the lowest state found from 12 collinear starts. With the full k-points, and relaxed only where that promised a gain, the best other state, in which the share of Re–Re pairs that are opposed is none at 6.39 Å and all at 6.81 Å, lies within 0.1 meV per Re of it.", "Without a U, the gap in r²SCAN of a compound with moments on an open d shell can be several times too narrow."]}}